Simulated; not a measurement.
{"material": "Rh(001) on Pd-ended PdCoO₂(0001) (delafossite structure)", "family": "metal films on metallic oxides", "design": {"metal": "Rh(001)", "substrate": "PdCoO2(0001):Pd"}, "interface": "Rh(001) on Pd-ended PdCoO₂(0001) (delafossite structure)", "metal_structure": "fcc", "model": "A clean film on a clean face, at 0 K. It is strained to a common cell with at least six of its atoms to a layer, and never to a smaller one or a multiple of that, even where the two lattices match, so it usually meets the face at many different sites. The work of adhesion is the work to part them, or twice the metal's surface energy if that is less. The contact angle follows from it by the Young–Dupré equation.", "method": "r²SCAN+rVV10 with PAW at 450 eV, in the DFT code. The learned potential PET-MAD searched for the face's reconstruction and the film's placing, and DFT relaxed the lowest that it found, with the ceramic's lower half held and the film's outer layers rigid. There is no dipole correction. Each material's crystal and surface energy, and an insulator's band edges, were calculated once beforehand, and aren't among this design's timed runs.", "check_against_measurements": {"summary": "No measurement of wetting was found for these crystals, so the values are unchecked. On insulating oxides and halides, the same method's changes were 0.73 J/m² off, against 0.84 for predicting none.", "properties": {}}, "warnings": ["This face's ending names its highest atoms, or an ionic crystal's highest cation, which needn't make up its whole outer plane."], "caution": "Some of these results are doubtful; see the notes after them.", "work_of_adhesion_J_per_m2": 4.72, "work_to_part_J_per_m2": 4.72, "work_to_part_before_sides_relax_J_per_m2": 4.8, "work_to_part_by_PET_MAD_J_per_m2": 3.94, "given_back_as_sides_relax_J_per_m2": {"film": 0.03, "ceramic": 0.06}, "contact_angle_degrees": 58, "metal_surface_energy_J_per_m2": 3.08, "ceramic_surface_energy_mean_of_both_faces_J_per_m2": 2.5, "first_layer_above_highest_ceramic_atom_angstrom": 2.13, "first_layer_to_nearest_ceramic_atom": {"Rh–Pd": {"least_angstrom": 2.42, "mean_angstrom": 2.53, "film_atoms": 11, "film_atoms_near_the_least": 11, "near_means_within_angstrom": 0.35}, "Rh–O": {"least_angstrom": 4.44, "mean_angstrom": 4.47, "film_atoms": 11, "film_atoms_near_the_least": 11, "near_means_within_angstrom": 0.35}, "Rh–Co": {"least_angstrom": 5.26, "mean_angstrom": 5.4, "film_atoms": 11, "film_atoms_near_the_least": 11, "near_means_within_angstrom": 0.35}}, "in_the_top_angstrom_of_a_cell_of_the_bare_face": "1 Pd", "area_angstrom2": 82.3, "film_principal_strains": [0.0504, -0.0076], "angle_as_laid_between_film_shortest_in_plane_bond_and_face_shortest_repeat_degrees": 13.9, "k_mesh": [3, 3, 1], "crystals": ["PdCoO₂ is indexed in R-3m, with a = 2.814 Å, c = 17.721 Å, as DFT relaxed it. It started from the Materials Project's entry mp-18919, which PET-MAD relaxed first."], "structure_relaxed_by_PET_MAD": {"cell_angstrom": [[-4.221, 7.31, 0.0], [-7.034, -7.31, 0.0], [0.0, 0.0, 28.691]], "elements": ["Pd", "Pd", "Pd", "Pd", "Pd", "Pd", "Pd", "Pd", "Pd", "Pd", "Pd", "Pd", "O", "O", "O", "O", "O", "O", "O", "O", "O", "O", "O", "O", "Co", "Co", "Co", "Co", "Co", "Co", "Co", "Co", "Co", "Co", "Co", "Co", "O", "O", "O", "O", "O", "O", "O", "O", "O", "O", "O", "O", "Pd", "Pd", "Pd", "Pd", "Pd", "Pd", "Pd", "Pd", "Pd", "Pd", "Pd", "Pd", "O", "O", "O", "O", "O", "O", "O", "O", "O", "O", "O", "O", "Co", "Co", "Co", "Co", "Co", "Co", "Co", "Co", "Co", "Co", "Co", "Co", "O", "O", "O", "O", "O", "O", "O", "O", "O", "O", "O", "O", "Rh", "Rh", "Rh", "Rh", "Rh", "Rh", "Rh", "Rh", "Rh", "Rh", "Rh", "Rh", "Rh", "Rh", "Rh", "Rh", "Rh", "Rh", "Rh", "Rh", "Rh", "Rh", "Rh", "Rh", "Rh", "Rh", "Rh", "Rh", "Rh", "Rh", "Rh", "Rh", "Rh", "Rh", "Rh", "Rh", "Rh", "Rh", "Rh", "Rh", "Rh", "Rh", "Rh", "Rh"], "positions_angstrom": [[-6.972, -0.774, 15.325], [-5.616, 1.572, 15.297], [-4.284, 3.999, 15.492], [-5.725, -3.23, 15.343], [-4.139, -0.868, 15.342], [-2.811, 1.566, 15.342], [-8.55, -3.175, 15.45], [-8.445, 1.641, 15.288], [-7.107, 3.991, 15.372], [-1.344, -0.855, 15.432], [-7.078, -5.584, 15.334], [-9.824, -0.703, 15.417], [-7.023, -0.797, 13.252], [-5.629, 1.607, 13.244], [-4.233, 4.05, 13.31], [-5.641, -3.239, 13.26], [-4.203, -0.825, 13.255], [-2.817, 1.619, 13.269], [-8.458, -3.23, 13.299], [-8.45, 1.637, 13.243], [-7.044, 4.041, 13.271], [-1.391, -0.812, 13.296], [-7.045, -5.662, 13.264], [-9.84, -0.784, 13.293], [-8.446, 0.006, 12.308], [-7.037, 2.434, 12.299], [-5.626, 4.871, 12.338], [-7.048, -2.43, 12.317], [-5.62, -0.005, 12.296], [-4.222, 2.44, 12.319], [-9.86, -2.428, 12.346], [-5.64, -4.864, 12.303], [-4.221, -2.442, 12.309], [-2.804, -0.004, 12.316], [-8.453, -4.859, 12.322], [-11.257, 0.008, 12.328], [-8.457, -1.622, 11.362], [-7.032, 0.808, 11.344], [-5.624, 3.254, 11.358], [-7.051, -4.05, 11.356], [-5.63, -1.633, 11.349], [-4.207, 0.813, 11.35], [-2.823, 3.265, 11.366], [-9.855, 0.817, 11.354], [-4.225, -4.062, 11.348], [-2.805, -1.63, 11.359], [-1.404, 0.822, 11.359], [-4.225, 5.691, 11.372], [-8.441, -1.624, 9.357], [-7.034, 0.812, 9.357], [-5.627, 3.249, 9.357], [-7.034, -4.061, 9.357], [-5.627, -1.624, 9.357], [-4.22, 0.812, 9.357], [-2.814, 3.249, 9.357], [-9.848, 0.812, 9.357], [-4.221, -4.061, 9.357], [-2.814, -1.624, 9.357], [-1.407, 0.812, 9.357], [-4.22, 5.686, 9.357], [-8.435, -1.63, 7.378], [-7.028, 0.807, 7.378], [-5.622, 3.243, 7.378], [-7.028, -4.067, 7.378], [-5.622, -1.63, 7.378], [-4.215, 0.807, 7.378], [-2.808, 3.243, 7.378], [-9.842, 0.807, 7.378], [-4.215, -4.067, 7.378], [-2.808, -1.63, 7.378], [-1.401, 0.807, 7.378], [-4.215, 5.68, 7.378], [-7.027, -0.819, 6.389], [-5.62, 1.618, 6.389], [-4.214, 4.055, 6.389], [-5.62, -3.255, 6.389], [-4.214, -0.819, 6.389], [-2.807, 1.618, 6.389], [-8.434, -3.255, 6.389], [-8.434, 1.618, 6.389], [-7.027, 4.055, 6.389], [-1.4, -0.819, 6.389], [-7.027, -5.692, 6.389], [-9.841, -0.819, 6.389], [-8.434, -0.006, 5.5], [-7.027, 2.43, 5.5], [-5.62, 4.867, 5.5], [-7.027, -2.443, 5.5], [-5.62, -0.006, 5.5], [-4.213, 2.43, 5.5], [-9.841, -2.443, 5.5], [-5.62, -4.88, 5.5], [-4.213, -2.443, 5.5], [-2.807, -0.006, 5.5], [-8.434, -4.88, 5.5], [-11.248, -0.006, 5.5], [-15.342, -5.853, 17.699], [-10.989, 0.736, 17.605], [-10.473, -1.878, 17.605], [-13.12, -2.484, 17.574], [-15.767, -3.172, 17.572], [-18.438, -3.894, 17.535], [-13.736, 0.152, 17.553], [-16.431, -0.521, 17.591], [-14.867, -8.543, 17.61], [-14.152, 2.822, 17.568], [-12.648, -5.161, 17.669], [-13.734, -6.851, 19.44], [-16.424, -7.529, 19.442], [-8.867, -2.882, 19.424], [-11.553, -3.51, 19.435], [-14.251, -4.173, 19.439], [-16.949, -4.854, 19.425], [-12.084, -0.862, 19.426], [-14.762, -1.521, 19.405], [-17.447, -2.201, 19.4], [-12.59, 1.784, 19.397], [-15.27, 1.133, 19.417], [-15.336, -5.853, 21.297], [-10.987, 0.793, 21.297], [-10.476, -1.865, 21.297], [-13.162, -2.53, 21.297], [-15.847, -3.195, 21.297], [-18.533, -3.859, 21.297], [-13.673, 0.128, 21.297], [-16.359, -0.536, 21.297], [-14.824, -8.511, 21.297], [-14.185, 2.786, 21.297], [-12.65, -5.188, 21.297], [-13.737, -6.85, 23.191], [-16.423, -7.514, 23.191], [-8.877, -2.862, 23.191], [-11.563, -3.527, 23.191], [-14.249, -4.191, 23.191], [-16.935, -4.856, 23.191], [-12.075, -0.869, 23.191], [-14.76, -1.533, 23.191], [-17.446, -2.198, 23.191], [-12.586, 1.79, 23.191], [-15.272, 1.125, 23.191]]}, "structure_relaxed_by_DFT": {"cell_angstrom": [[-4.221, 7.31, 0.0], [-7.034, -7.31, 0.0], [0.0, 0.0, 28.691]], "elements": ["Pd", "Pd", "Pd", "Pd", "Pd", "Pd", "Pd", "Pd", "Pd", "Pd", "Pd", "Pd", "O", "O", "O", "O", "O", "O", "O", "O", "O", "O", "O", "O", "Co", "Co", "Co", "Co", "Co", "Co", "Co", "Co", "Co", "Co", "Co", "Co", "O", "O", "O", "O", "O", "O", "O", "O", "O", "O", "O", "O", "Pd", "Pd", "Pd", "Pd", "Pd", "Pd", "Pd", "Pd", "Pd", "Pd", "Pd", "Pd", "O", "O", "O", "O", "O", "O", "O", "O", "O", "O", "O", "O", "Co", "Co", "Co", "Co", "Co", "Co", "Co", "Co", "Co", "Co", "Co", "Co", "O", "O", "O", "O", "O", "O", "O", "O", "O", "O", "O", "O", "Rh", "Rh", "Rh", "Rh", "Rh", "Rh", "Rh", "Rh", "Rh", "Rh", "Rh", "Rh", "Rh", "Rh", "Rh", "Rh", "Rh", "Rh", "Rh", "Rh", "Rh", "Rh", "Rh", "Rh", "Rh", "Rh", "Rh", "Rh", "Rh", "Rh", "Rh", "Rh", "Rh", "Rh", "Rh", "Rh", "Rh", "Rh", "Rh", "Rh", "Rh", "Rh", "Rh", "Rh"], "positions_angstrom": [[-6.946, -0.752, 15.329], [-5.63, 1.605, 15.291], [-4.287, 4.004, 15.471], [-5.721, -3.216, 15.347], [-4.147, -0.803, 15.332], [-2.79, 1.577, 15.342], [-8.548, -3.159, 15.439], [-8.436, 1.663, 15.29], [-7.13, 4.045, 15.36], [-1.35, -0.854, 15.421], [-7.066, -5.55, 15.335], [-9.821, -0.684, 15.42], [-7.024, -0.788, 13.255], [-5.629, 1.625, 13.237], [-4.232, 4.061, 13.318], [-5.64, -3.23, 13.261], [-4.206, -0.811, 13.256], [-2.813, 1.633, 13.27], [-8.456, -3.222, 13.305], [-8.447, 1.647, 13.234], [-7.048, 4.055, 13.272], [-1.391, -0.802, 13.299], [-7.041, -5.657, 13.265], [-9.839, -0.776, 13.3], [-8.445, 0.015, 12.307], [-7.036, 2.448, 12.294], [-5.624, 4.882, 12.334], [-7.044, -2.42, 12.317], [-5.622, 0.009, 12.294], [-4.219, 2.45, 12.317], [-9.856, -2.42, 12.345], [-5.636, -4.855, 12.302], [-4.22, -2.427, 12.307], [-2.804, 0.007, 12.314], [-8.448, -4.853, 12.322], [-11.255, 0.013, 12.327], [-8.457, -1.616, 11.358], [-7.033, 0.818, 11.338], [-5.62, 3.266, 11.352], [-7.05, -4.041, 11.352], [-5.631, -1.622, 11.344], [-4.206, 0.823, 11.345], [-2.819, 3.274, 11.362], [-9.856, 0.823, 11.348], [-4.226, -4.049, 11.342], [-2.803, -1.619, 11.354], [-1.402, 0.827, 11.355], [-4.223, 5.696, 11.367], [-8.441, -1.624, 9.357], [-7.034, 0.812, 9.357], [-5.627, 3.249, 9.357], [-7.034, -4.061, 9.357], [-5.627, -1.624, 9.357], [-4.22, 0.812, 9.357], [-2.814, 3.249, 9.357], [-9.848, 0.812, 9.357], [-4.221, -4.061, 9.357], [-2.814, -1.624, 9.357], [-1.407, 0.812, 9.357], [-4.22, 5.686, 9.357], [-8.435, -1.63, 7.378], [-7.028, 0.807, 7.378], [-5.622, 3.243, 7.378], [-7.028, -4.067, 7.378], [-5.622, -1.63, 7.378], [-4.215, 0.807, 7.378], [-2.808, 3.243, 7.378], [-9.842, 0.807, 7.378], [-4.215, -4.067, 7.378], [-2.808, -1.63, 7.378], [-1.401, 0.807, 7.378], [-4.215, 5.68, 7.378], [-7.027, -0.819, 6.389], [-5.62, 1.618, 6.389], [-4.214, 4.055, 6.389], [-5.62, -3.255, 6.389], [-4.214, -0.819, 6.389], [-2.807, 1.618, 6.389], [-8.434, -3.255, 6.389], [-8.434, 1.618, 6.389], [-7.027, 4.055, 6.389], [-1.4, -0.819, 6.389], [-7.027, -5.692, 6.389], [-9.841, -0.819, 6.389], [-8.434, -0.006, 5.5], [-7.027, 2.43, 5.5], [-5.62, 4.867, 5.5], [-7.027, -2.443, 5.5], [-5.62, -0.006, 5.5], [-4.213, 2.43, 5.5], [-9.841, -2.443, 5.5], [-5.62, -4.88, 5.5], [-4.213, -2.443, 5.5], [-2.807, -0.006, 5.5], [-8.434, -4.88, 5.5], [-11.248, -0.006, 5.5], [-15.346, -5.866, 17.697], [-10.98, 0.711, 17.595], [-10.474, -1.892, 17.616], [-13.112, -2.527, 17.579], [-15.781, -3.202, 17.589], [-18.474, -3.904, 17.544], [-13.719, 0.125, 17.559], [-16.414, -0.552, 17.61], [-14.871, -8.54, 17.605], [-14.195, 2.81, 17.572], [-12.66, -5.199, 17.673], [-13.743, -6.868, 19.432], [-16.434, -7.545, 19.429], [-8.861, -2.899, 19.407], [-11.551, -3.528, 19.423], [-14.248, -4.189, 19.425], [-16.951, -4.877, 19.423], [-12.092, -0.877, 19.413], [-14.762, -1.537, 19.398], [-17.45, -2.223, 19.398], [-12.588, 1.77, 19.384], [-15.261, 1.124, 19.414], [-15.338, -5.866, 21.276], [-10.99, 0.779, 21.276], [-10.478, -1.879, 21.276], [-13.164, -2.544, 21.276], [-15.85, -3.208, 21.276], [-18.536, -3.873, 21.276], [-13.676, 0.115, 21.276], [-16.362, -0.55, 21.276], [-14.827, -8.525, 21.276], [-14.187, 2.773, 21.276], [-12.653, -5.202, 21.276], [-13.74, -6.863, 23.17], [-16.426, -7.528, 23.17], [-8.88, -2.876, 23.17], [-11.566, -3.54, 23.17], [-14.251, -4.205, 23.17], [-16.937, -4.869, 23.17], [-12.077, -0.882, 23.17], [-14.763, -1.547, 23.17], [-17.449, -2.211, 23.17], [-12.589, 1.776, 23.17], [-15.274, 1.112, 23.17]]}, "notes_on_the_results": {"known_limit": "There is no Hubbard U, and no spin unless the metal is a magnet, so the oxide's metal ions at the cut face may be poorly described. "}, "run_times": ["search of a film's placings with PET-MAD (140 atoms): 65 s on 16 vCPUs (AMD EPYC).", "r²SCAN+rVV10 relaxation of a slab, 5 runs (44 to 140 atoms): 33 to 387 s each on 16 vCPUs (AMD EPYC, Intel Xeon)."]}